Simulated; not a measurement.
{"formula": "Bi2S2BrCl", "space_group": "Pmm2", "property": "Bader charges", "method": {"name": "r²SCAN+rVV10, with Bader's analysis of the density", "program": "our DFT code", "known_error": "In our tests on over 100 crystals, our DFT code's and VASP's mean charges of an element differed by 0.01 e in the median, and by about 0.3 e at most, in perchlorates, where our DFT code's match a calculation with all the electrons."}, "notes": ["Sites are numbered by element in the order of the structure's list, and are given only where an element's atoms differ by 0.05 e or more.", "A Bader charge is not an oxidation state: in a salt it's usually smaller, and in an alloy it also counts how the atoms share the space.", "Our own script averages the atoms' charges, and gives any maximum of the density on a bond between two like atoms of a non-metal or metalloid to those atoms.", "The values leave out spin–orbit coupling.", "The remaining notes are on the crystal's structure and ground state.", "Without spin–orbit coupling, the gap in r²SCAN+rVV10 of a compound of Pb, Bi or Po can be far wider than the real one, as it is in PbTe and Bi₂Te₃.", "With spin–orbit coupling a gap in r²SCAN+rVV10 is usually too narrow, so it needn't be nearer the real one than the gap without."], "caution": "The crystal's structure or ground state is in some doubt; see the notes after the results.", "structure": {"cell": {"a": 4.106, "b": 5.537, "c": 7.663}, "sites": [["Bi", "1a", 0, 0, 0], ["Bi", "1d", 0.5, 0.5, 0.3125], ["S", "1b", 0, 0.5, 0.0653], ["S", "1c", 0.5, 0, 0.2482], ["Br", "1b", 0, 0.5, 0.579], ["Cl", "1c", 0.5, 0, 0.7574]], "relaxed_in": "r²SCAN+rVV10", "starting_structure": "a calculated one, made by putting other elements into a structure from the Materials Project or the Crystallography Open Database and relaxing it with the learned potential PET-OMat"}, "values": {"mean_charges_e": {"Bi": 1.5, "S": -0.93, "Br": -0.52, "Cl": -0.62}, "charges_of_unlike_sites_e": {"Bi1": 1.53, "Bi2": 1.46}, "mean_basin_volumes_Å3": {"Bi": 21.8, "S": 29.9, "Br": 37.5, "Cl": 32.4}}, "ground_state": {"method": "r²SCAN+rVV10", "program": "our DFT code", "energy_above_hull_meV_per_atom": 61, "magnetic_order": "none"}, "notes_on_the_results": {"notes": ["The remaining notes are on the crystal's structure and ground state.", "The crystal's relaxation moved far from the starting structure."]}, "run_times": {"this_property": ["Our DFT code, r²SCAN+rVV10 single point with Bader charges (6 atoms, 224 k-points): 17 s on 4 vCPUs (Intel Xeon)."]}}